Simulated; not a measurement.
{"formula": "In2IrO6", "space_group": "P4_2/mnm", "property": "surface energy and band edges", "of": {"face": "(1 0 1)", "termination": "InO, with O at 0.24 Å beneath it as cut"}, "method": {"name": "r²SCAN on a slab, with HSE06 for the band edges that are marked so", "program": "dft", "known_error": "Magnets with a gap are untested, and on ten faces of other crystals ionisation energies were on average 0.8 eV too low in r²SCAN and 0.4 eV off in HSE06, and up to 1.7 and 1.1 too low."}, "notes": ["The slab was started in the crystal's magnetic order, and no other was tried at the face.", "The band edges given are the crystal's own.", "The surface stress is rough: in our test on one face of a metal, it went from 0.8 to 1.9 N/m with the mesh and the thickness.", "The moments are sizes, for each element's outermost atoms, however deep those lie. Each is within a sphere whose radius is about 0.4 of its atom's shortest bond, so a change in that bond at the face changes the value by that alone.", "The cut breaks 15.5 In–O (2.10 to 2.22 Å) bonds per nm², for the two new faces together.", "The slab's atoms weren't shaken in DFT, so any distortion that orders the orbitals at the face may have been missed. In our tests with a U on six faces whose ions have a choice of orbitals, shaking lowered two surface energies, by 12 and 23%.", "The slab is bare and stoichiometric. A learned potential (PET-OMat) chose its cut and starting positions, from which r²SCAN relaxed it, with its middle held. A reconstruction may have been missed.", "The values leave out spin–orbit coupling.", "The remaining notes are on the crystal's structure and ground state.", "The magnetic orders were compared without spin–orbit coupling, which is strong on Ir, and can change which is lowest.", "r²SCAN can choose the wrong magnetic order, or give one to a crystal that really has none."], "caution": "Some of these results are doubtful; see the notes after them.", "values": {"surface_energy_J_per_m2": 1.31, "ionisation_energy_eV": 5.72, "electron_affinity_eV": 5.6, "ionisation_energy_hse06_eV": 6.84, "electron_affinity_hse06_eV": 5.65, "work_function_eV": 5.65, "gap_at_face_eV": 0.0, "tensile_surface_stress_averaged_over_directions_N_per_m": 0.0, "outer_atoms_move_out_from_slab_middle_A": {"In": -0.33, "O": -0.02}, "moment_within_spheres_of_topmost_atoms_μB": {"Ir": 0.33}, "their_moment_within_spheres_in_the_crystal_μB": {"Ir": 0.36}}, "structure": {"cell": {"a": 4.741, "c": 9.828}, "sites": [["In", "4e", 0, 0, 0.3317], ["Ir", "2a", 0, 0, 0], ["O", "4f", 0.2787, 0.2787, 0], ["O", "8j", 0.3131, 0.3131, 0.3476]], "relaxed_in": "r²SCAN", "starting_structure": "a calculated one from the Alexandria database", "slab": {"atoms": 180, "thickness_A": 21.3, "surface_cell": {"a": 9.48, "b": 11.9, "gamma": 113.5}}}, "ground_state": {"method": "r²SCAN", "program": "dft", "energy_above_hull_meV_per_atom": 62, "magnetic_order": "antiferromagnetic"}, "notes_on_the_results": {"notes": ["The slab has next to no gap. That may be because its faces have states of their own, but also because its d or f electrons have filled other orbitals than in the crystal, so all its values are doubtful.", "HSE06 was run on a mesh that is coarse for a slab with no gap, so its band edges are less sure.", "The surface stress isn't converged with thickness: a thinner slab gives 0.3 N/m.", "The remaining notes are on the crystal's structure and ground state.", "The ground state's band edges weren't searched for again with spin–orbit coupling, so its gap with that may be too wide.", "Without a U, the gap in r²SCAN of a compound with moments on an open d shell can be several times too narrow."]}, "run_times": {"this_property": ["The learned potential PET-OMat, first guess at the structure, which DFT may not use (36 atoms): 11 s on 4 vCPUs (AMD EPYC).", "The learned potential PET-OMat, screening and relaxations of candidate slabs, 6 runs: from 8 s (at most 96 atoms) to 19 min (at most 200 atoms, 9 faces) on 16 vCPUs (AMD EPYC), summing to 30 min.", "r²SCAN relaxation in a fixed cell, 9 runs (spin-polarised, cell with vacuum): from 1.8 min (72 atoms, 12 k-points, 7 steps) to 16 min (108 atoms, 16 k-points, 10 steps) on 16 vCPUs (AMD EPYC), summing to 81 min.", "r²SCAN relaxation in a fixed cell (180 atoms, 16 k-points, spin-polarised, cell with vacuum, 7 steps): 12 min on 32 vCPUs (AMD EPYC).", "r²SCAN single point, 11 runs (spin-polarised): from 41 s (72 atoms, 9 k-points, cell with vacuum) to 16 min (180 atoms, 30 k-points, cell with vacuum) on 16 vCPUs (AMD EPYC), summing to 57 min.", "r²SCAN single point (180 atoms, 36 k-points, spin-polarised, cell with vacuum): 21 min on 32 vCPUs (Intel Xeon).", "HSE06 single point with band energies (36 atoms, 3×3×3 k-mesh, bands at 6 k-points, spin-polarised): 53 s on 32 vCPUs (AMD EPYC).", "r²SCAN single point with band energies, 3 runs (spin-polarised): from 8 s (36 atoms, 3×3×3 k-mesh, bands at 1 k-point) to 22 min (180 atoms, 30 k-points, bands at 14 k-points, cell with vacuum) on 16 vCPUs (AMD EPYC), summing to 23 min.", "r²SCAN single point with band energies (180 atoms, 36 k-points, bands at 14 k-points, spin-polarised, cell with vacuum): 31 min on 32 vCPUs (Intel Xeon).", "HSE06 single point, 2 runs (spin-polarised, cell with vacuum): 20 min (72 atoms, 9 k-points) and 33 min (108 atoms, 6 k-points) on 16 vCPUs (AMD EPYC).", "HSE06 single point (108 atoms, 9 k-points, spin-polarised, cell with vacuum): 18 min on 32 vCPUs (AMD EPYC).", "Together these used 110 vCPU-hours.", "These runs were for 3 cuts of its faces together."]}}